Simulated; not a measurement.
{"formula": "KBa2UO5", "space_group": "Immm", "property": "electric field gradients and quadrupole couplings", "method": {"name": "r²SCAN+U (U = 1 eV on uranium)", "program": "dft", "known_error": "In our tests on 74 crystals, none a known magnet or with a U, 83 quadrupole couplings lay typically 10% from the measured ones, but small ones can be far off, and in four salts with nearly degenerate d orbitals Fe's Mössbauer splittings were mostly 1.6 to 3 times too large."}, "notes": ["The gradients are for atoms at rest. Vzz is the tensor's principal value of largest size. A coupling is the size of eQVzz/h, for the isotope's tabulated quadrupole moment Q (Stone, IAEA, INDC(NDS)-0833, 2021). A site's number counts its element's sites in the structure's order.", "Spin–orbit coupling is left out, which can move the gradients at and beside U. In our tests it moved some heavy elements' by next to nothing, and Bi's in Bi₂Se₃ by over half.", "The gradients are those of the magnetic state, whose order, uneven filling of the orbitals or slight distortion can give a site a gradient or an asymmetry that the structure's symmetry forbids. Where it makes a site's atoms differ, the largest is given. An NQR line leaves out the hyperfine field of that order, which would split it.", "The remaining notes are on the crystal's structure and ground state.", "The ground state's moments on uranium are the spins alone, without the orbital moments that spin–orbit coupling brings. The real moments on uranium, and their order, may be quite different, or they may vanish.", "In our tests on UO₂, CeO₂ and CeF₃, the gap in r²SCAN+U was about 1 to 3 eV too narrow (against the measured gaps in Chen and Kaltsoyannis, J. Phys. Chem. C 126, 11426, 2022; Lukens et al., Chemical Science, 2023; and Itoh et al., Journal of Luminescence, 2009).", "With spin–orbit coupling a gap in r²SCAN+U is usually too narrow, so it needn't be nearer the real one than the gap without.", "r²SCAN+U can choose the wrong magnetic order, or give one to a crystal that really has none."], "caution": "Some of these results are doubtful; see the notes after them.", "values": {"sites": {"K": {"Vzz_1e21_V_per_m2": 2.53, "asymmetry": 0.01, "Vzz_axis": "along c", "isotope": "39K", "quadrupole_coupling_size_MHz": 3.68, "highest_NQR_line_MHz": 1.84}, "Ba": {"Vzz_1e21_V_per_m2": 10.6, "asymmetry": 0.85, "isotope": "137Ba", "quadrupole_coupling_size_MHz": 60.4, "highest_NQR_line_MHz": 33.6}, "U": {"Vzz_1e21_V_per_m2": null}, "O1": {"Vzz_1e21_V_per_m2": -0.3, "asymmetry": 0.46, "isotope": "17O", "quadrupole_coupling_size_MHz": 0.185, "highest_NQR_line_MHz": 0.053}, "O2": {"Vzz_1e21_V_per_m2": 1.3, "asymmetry": 0.92, "isotope": "17O", "quadrupole_coupling_size_MHz": 0.806, "highest_NQR_line_MHz": 0.216}}}, "structure": {"cell": {"a": 4.379, "b": 6.526, "c": 12.431}, "sites": [["K", "2a", 0, 0, 0], ["Ba", "4j", 0.5, 0, 0.2755], ["U", "2c", 0.5, 0.5, 0], ["O", "2d", 0.5, 0, 0.5], ["O", "8l", 0, 0.2188, 0.3709]], "relaxed_in": "r²SCAN+U (U = 1 eV on uranium)", "starting_structure": "a calculated one from the Alexandria database"}, "ground_state": {"method": "r²SCAN+U", "program": "dft", "energy_above_hull_meV_per_atom": 12, "magnetic_order": "antiferromagnetic"}, "notes_on_the_results": {"notes": ["In 10²¹ V/m², Vzz comes out as −25.1 (asymmetry 0.68) at U. That isn't given as a value, since the f shell may be partly filled, and this calculation can't be relied on for which of its orbitals are filled.", "Where the asymmetry is near 1, Vzz's sign and axis say little.", "The remaining notes are on the crystal's structure and ground state.", "One compound that might be among its lowest competing phases, Ba₁₇U₁₁O₄₂ (from the Materials Project, space group P-1, with 70 atoms in its primitive cell), went uncalculated, so the energy above the hull may be too low.", "The electrons with a U may settle in several states, and this is the lowest that a search found in this cell."]}, "run_times": {"this_property": ["r²SCAN+U single point with electric field gradients (18 atoms, 120 k-points, spin-polarised): 22 s on 16 vCPUs (Intel Xeon)."]}}